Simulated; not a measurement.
{"formula": "LaCuTeSe", "space_group": "P2_1/c", "property": "refractive index and optical absorption", "method": {"name": "r²SCAN+rVV10 by independent particles, moved to HSE06's gap, without excitons, local fields, phonons or spin–orbit coupling", "program": "dft", "known_error": "In our tests on 54 crystals with direct gaps over 1.2 eV, it missed the refractive index measured below the gap by 3% on average, while Abbe numbers were about a quarter too high, and absorption near the edge was often only half the measured."}, "notes": ["If p, d or f levels of Te form a band edge, spin–orbit coupling mixes them, which can brighten a weak or forbidden transition, though not one that parity forbids, and can shrink the spread between polarisations. r²SCAN+rVV10 misplaces the f levels of La, so the transitions from or to them are unreliable.", "The onsets share the error of HSE06's gap. In our tests on 80 compounds of Cu or Ag, HSE06 missed the measured gap by 0.35 eV on average, and was usually too narrow.", "The remaining notes are on the crystal's structure and ground state.", "r²SCAN+rVV10 puts Cu's and Ag's filled d levels too high, so such a compound's gap is typically 0.6 to 1.1 eV too narrow, and can close.", "With spin–orbit coupling a gap in r²SCAN+rVV10 is usually too narrow, so it needn't be nearer the real one than the gap without."], "caution": "Some of these results are doubtful; see the notes after them.", "structure": {"cell": {"a": 6.645, "b": 7.897, "c": 7.573, "beta": 94.96}, "sites": [["La", "4e", 0.1582, 0.0353, 0.2842], ["Cu", "4e", 0.4453, 0.655, 0.4549], ["Te", "4e", 0.3801, 0.1059, 0.7234], ["Se", "4e", 0.0967, 0.7254, 0.5002]], "relaxed_in": "r²SCAN+rVV10", "starting_structure": "a calculated one from the Open Quantum Materials Database"}, "values": {"refractive_index_at_long_wavelengths": 3.25, "electronic_permittivity": 10.6, "refractive_index_at_589_nm": 3.92, "refractive_index_at_589_nm_by_polarisation": {"at 17° from a": 3.61, "at 12° from c": 4.06, "along b": 4.07}, "birefringence_at_long_wavelengths": 0.199, "birefringence_at_589_nm": 0.455, "abbe_number": null, "onset_of_direct_absorption_at_1_per_μm_eV": 1.08, "onset_above_band_gap_eV": 0.06, "onset_of_direct_absorption_at_10_per_μm_eV": 2.2, "direct_absorption_at_589_nm_per_μm": 7.6, "efficiency_of_an_ideal_solar_cell_0.5_μm_thick_by_direct_absorption_percent": 28.8}, "ground_state": {"method": "r²SCAN+rVV10", "program": "dft", "energy_above_hull_meV_per_atom": 0, "magnetic_order": "none"}, "notes_on_the_results": {"notes": ["Every transition is moved up by 0.35 eV, which makes the least direct gap 1.02 eV, as in HSE06. That is also its band gap.", "The transition across r²SCAN+rVV10's least direct gap, at Γ, is weak: its Kane energy 2|p|²/m is 0.87 eV, as a mean over polarisations. The first transition at that point whose mean Kane energy is 1 eV or more lies 1.48 eV higher.", "Some polarisation reaches 1 per μm at 1.03 eV, and at 1.69 eV all of them do, a spread of 0.65 eV. The first polarisation lies at 29° from c and the last at 37° from a, 77° apart.", "Up to 8 eV, the mean ε₂, smoothed, has a peak of 13 at 3.2 eV.", "Light of 589 nm lies above the direct gap, so the index there is the real part of a complex one, which we haven't tested and which can change fast with the wavelength. The mean index rises by 0.5095 from 656 to 486 nm, for an Abbe number of 5.7, which doesn't count, since the crystal absorbs at or near those wavelengths.", "Sunlight (AM1.5G) offers 46.9 mA/cm² above the band gap of 1.02 eV, of which a film 500 nm thick on a mirror, with no reflection at its front, absorbs 42.8. With only the radiative loss of a perfect absorber with that gap, a film's efficiency would be 28.8%.", "Spin–orbit coupling, which is left out, narrows the least direct gap by 0.21 eV, and may move the onsets by as much. The absorption at 589 nm could then be much stronger."]}, "run_times": {"this_property": ["HSE06 single point with band energies (16 atoms, 40 k-points, bands at 1 k-point): 39 s on 32 vCPUs (AMD EPYC).", "HSE06 single point (16 atoms, 40 k-points): 4.5 min on 32 vCPUs (AMD EPYC).", "r²SCAN+rVV10 single point with independent-particle optics, 2 runs (16 atoms, 90 k-points): 23 s (1 k-point for the optics, 72 empty bands) and 17 min (121 empty bands) on 16 vCPUs (AMD EPYC).", "Together these used 7.3 vCPU-hours."]}}